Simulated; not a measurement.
{"formula": "HgSb2", "space_group": "Cmcm", "property": "relaxed structure and formation energy", "method": {"name": "r²SCAN+rVV10", "program": "dft"}, "notes": ["A learned potential took the relaxation's first steps, and DFT finished it. No distortion of lower symmetry was looked for, except any that an order of spins or orbitals brings, so the crystal may be unstable against one.", "The values with spin–orbit coupling rest on a further run, with no atom moved. All the others leave it out.", "The hull is built from a list of measured and predicted phases of these elements, in the same method. Most of those were relaxed by a learned potential and then loosely by DFT, which in a few left the potential's cell as it was.", "The states at the Fermi level are averaged over about 0.1 eV.", "A label such as Sb1 counts that element's sites, in the structure's order."], "structure": {"cell": {"a": 4.237, "b": 13.432, "c": 6.02}, "sites": [["Hg", "4c", 0, 0.1624, 0.25], ["Sb", "4c", 0, 0.4874, 0.25], ["Sb", "4c", 0, 0.8392, 0.25]], "relaxed_in": "r²SCAN+rVV10", "before_relaxation": {"source": "a calculated one from the Alexandria database", "space_group": "Cmcm", "cell": {"a": 4.298, "b": 13.628, "c": 6.203}, "sites": [["Hg", "4c", 0, 0.1624, 0.25], ["Sb", "4c", 0, 0.4836, 0.25], ["Sb", "4c", 0, 0.8382, 0.25]]}}, "values": {"formation_energy_eV_per_atom": 0.056, "energy_above_hull_meV_per_atom": 56, "cohesive_energy_eV_per_atom": 2.06, "band_gap_eV": 0.0, "states_at_fermi_level_per_eV_per_atom": 0.36, "unenhanced_sommerfeld_coefficient_mJ_per_K2_per_mol_of_atoms": 0.85, "density_g_per_cm3": 8.61, "volume_Å3_per_atom": 28.56, "magnetic_order": "none", "formation_energy_with_spin_orbit_eV_per_atom": 0.052, "band_gap_with_spin_orbit_eV": 0.0, "states_at_fermi_level_with_spin_orbit_per_eV_per_atom": 0.36, "dimensions_of_bonding": 3, "is_polar": false, "nearest_neighbours_Å": {"Sb–Sb": 2.91, "Hg–Sb": 3.01}, "neighbours": {"Hg": "6 Sb (2 at 3.01, 2 at 3.17 and 2 at 3.18 Å) [octahedron, angles 83 to 96°]", "Sb1": "4 Sb (2 at 2.91 and 2 at 3.03 Å) and 2 Hg at 3.17 Å", "Sb2": "2 Sb at 2.91 Å and 4 Hg (2 at 3.01 and 2 at 3.18 Å)"}, "lowest_mixture_of_other_formulas": [{"formula": "Sb", "share_of_atoms": 0.667}, {"formula": "Hg", "share_of_atoms": 0.333}], "energy_above_that_mixture_meV_per_atom": 56}, "notes_on_the_results": {"notes": ["The formation energy is relative to solid Hg and rhombohedral Sb.", "Another structure of this formula, one from Alexandria in space group P-3m1, lies 14 meV per atom below the crystal. That structure has a formation energy of 0.042 eV per atom and 28.5 Å³ per atom, and is listed with 3 atoms in its primitive cell. On its own mesh of k-points, that structure's gap is zero in r²SCAN+rVV10.", "No lower state came from starting with parallel spins."], "on_the_method": {"known_error": "On compounds with a large volume per atom in our tests, it missed measured formation enthalpies by 0.06 eV per atom and volumes by 1.7% on average. Its competing phases and elements may have used any of our builds. Put on one zero, their energies agreed within 0.13 meV per atom in nine of ten, but about one magnetic run in fifty ended in another state."}}, "run_times": {"relaxation_and_ground_state": ["The learned potential PET-MAD, first guess at the structure, which DFT may not use (6 atoms): 15 s on 4 vCPUs (AMD EPYC).", "r²SCAN+rVV10 single point, 5 runs (6 atoms): from 10 s (48 k-points, spin-polarised) to 16 s (540 k-points) on 4 vCPUs (AMD EPYC), summing to 64 s.", "r²SCAN+rVV10 relaxation, 2 runs (6 atoms): 15 s (540 k-points, 6 steps) and 16 s (216 k-points, 8 steps) on 16 vCPUs (AMD EPYC).", "r²SCAN+rVV10 single point with band energies (6 atoms, 270 k-points, bands at 220 k-points): 10 s on 16 vCPUs (AMD EPYC).", "r²SCAN+rVV10 single point with density of states (6 atoms, 144 k-points, 1,152-point k-mesh for the density of states): 6 s on 16 vCPUs (AMD EPYC).", "r²SCAN+rVV10+SOC single point with density of states (6 atoms, 144 k-points, 1,152-point k-mesh for the density of states): 25 s on 16 vCPUs (AMD EPYC).", "Together these used 24 vCPU-minutes."]}}